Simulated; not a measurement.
{"formula": "ScVF7", "space_group": "Cmcm", "property": "infrared spectrum", "method": {"name": "r²SCAN+U (U = 1 eV on V), from the harmonic vibrations at Γ and the Born charges, with those charges from Berry phases, and with the electronic permittivity in HSE06", "program": "dft", "known_error": "In our tests of r²SCAN on 200 measured infrared and Raman lines of 41 crystals, half of the frequencies were within 1.6% and nine in ten within 7%, soft ones worst, but no intensity was compared with a measurement; none of those tests was on a magnet."}, "notes": ["In our tests HSE06's electronic permittivity was 5% below the measured one in MnO, and 7 to 25% below PBEsol+U's in four oxides.", "By symmetry, the optical modes are 7Ag + 7B1g + 3B2g + 7B3g, seen in Raman spectra alone; 8B1u + 8B2u + 7B3u, seen in infrared spectra alone; and 4Au, seen in neither.", "Only a few kinds of bond are examined in naming a mode's motion, so it may also stretch others.", "The magnetic order has less symmetry than the atoms, and the modes are averaged over its domains, so any splitting that it causes is left out.", "The lines are at their harmonic, transverse frequencies, and a negative one is imaginary. Stability away from Γ wasn't calculated. Intensities are areas, averaged over directions and for a mole of the formula as it's written. A relative one has the largest as 100, and is null where symmetry forbids the line. Brackets give the direction of the field that is absorbed. Only the main shares of the kinetic energy are given.", "The remaining notes are on the crystal's structure and ground state.", "In our tests on five chlorides and bromides, the gap in r²SCAN with a U was up to 1.5 eV too narrow. We have tested no fluoride, whose gap may be several eV too narrow.", "r²SCAN+U can choose the wrong magnetic order, or give one to a crystal that really has none.", "A U can give moments to a compound with one d electron that really has none, as it does the metal SrVO₃, and VO₂, whose ions really pair."], "caution": "Some of these results are doubtful; see the notes after them.", "structure": {"cell": {"a": 5.653, "b": 15.289, "c": 5.296}, "sites": [["Sc", "4c", 0, 0.1009, 0.25], ["V", "4c", 0, 0.3652, 0.25], ["F", "4a", 0, 0, 0], ["F", "4c", 0, 0.2466, 0.25], ["F", "4c", 0, 0.4788, 0.25], ["F", "16h", 0.2359, 0.3624, 0.5007]], "relaxed_in": "r²SCAN+U (U = 1 eV on V)", "starting_structure": "a guess, made by putting other elements into another crystal's structure, and relaxing or resizing it with learned potentials"}, "values": {"infrared_active_lines": 23, "strongest_line_cm-1": null, "as_calculated_for_the_unstable_structure": {"strongest_line_cm-1": 506, "its_intensity_km_per_mol": 1025, "total_intensity_km_per_mol": 5240, "highest_polar_longitudinal_frequency_cm-1": 802, "lines": [{"frequency_cm-1": -31, "symmetry": "Au", "relative_intensity": null, "raman_active": false, "kinetic_energy": "F 100%", "motion": "turns VF₆ groups"}, {"frequency_cm-1": 7, "symmetry": "B2g", "relative_intensity": null, "raman_active": true, "kinetic_energy": "F 100%", "motion": "turns VF₆ groups"}, {"frequency_cm-1": 59, "symmetry": "B1g", "relative_intensity": null, "raman_active": true, "kinetic_energy": "F 70%, V 18%"}, {"frequency_cm-1": 76, "symmetry": "B1u (∥ c)", "relative_intensity": 0, "raman_active": false, "kinetic_energy": "F 96%"}, {"frequency_cm-1": 98, "symmetry": "B3g", "relative_intensity": null, "raman_active": true, "kinetic_energy": "F 82%", "motion": "shifts VF₆ groups"}, {"frequency_cm-1": 107, "symmetry": "B3u (∥ a)", "relative_intensity": 2, "raman_active": false, "kinetic_energy": "F 93%", "motion": "turns VF₆ groups"}, {"frequency_cm-1": 120, "symmetry": "B3g", "relative_intensity": null, "raman_active": true, "kinetic_energy": "F 87%", "motion": "turns VF₆ groups"}, {"frequency_cm-1": 130, "symmetry": "B1g", "relative_intensity": null, "raman_active": true, "kinetic_energy": "F 71%, Sc 18%", "motion": "turns VF₆ groups"}, {"frequency_cm-1": 131, "symmetry": "Au", "relative_intensity": null, "raman_active": false, "kinetic_energy": "F 100%"}, {"frequency_cm-1": 132, "symmetry": "B1u (∥ c)", "relative_intensity": 4, "raman_active": false, "kinetic_energy": "F 97%", "motion": "bends VF₆ groups"}, {"frequency_cm-1": 165, "symmetry": "Ag", "relative_intensity": null, "raman_active": true, "kinetic_energy": "F 59%, V 41%", "motion": "shifts VF₆ groups"}, {"frequency_cm-1": 182, "symmetry": "B1g", "relative_intensity": null, "raman_active": true, "kinetic_energy": "F 99%", "motion": "bends VF₆ groups"}, {"frequency_cm-1": 187, "symmetry": "B3u (∥ a)", "relative_intensity": 17, "raman_active": false, "kinetic_energy": "F 88%", "motion": "bends VF₆ groups"}, {"frequency_cm-1": 189, "symmetry": "B1u (∥ c)", "relative_intensity": 6, "raman_active": false, "kinetic_energy": "F 97%"}, {"frequency_cm-1": 202, "symmetry": "B2u (∥ b)", "relative_intensity": 26, "raman_active": false, "kinetic_energy": "Sc 59%, F 33%"}, {"frequency_cm-1": 213, "symmetry": "B3u (∥ a)", "relative_intensity": 0, "raman_active": false, "kinetic_energy": "F 99%", "motion": "bends VF₆ groups"}, {"frequency_cm-1": 221, "symmetry": "B3g", "relative_intensity": null, "raman_active": true, "kinetic_energy": "F 95%", "motion": "bends VF₆ groups"}, {"frequency_cm-1": 225, "symmetry": "B1u (∥ c)", "relative_intensity": 42, "raman_active": false, "kinetic_energy": "F 65%, Sc 29%"}, {"frequency_cm-1": 234, "symmetry": "B2g", "relative_intensity": null, "raman_active": true, "kinetic_energy": "F 100%", "motion": "bends VF₆ groups"}, {"frequency_cm-1": 248, "symmetry": "B1g", "relative_intensity": null, "raman_active": true, "kinetic_energy": "F 67%, Sc 30%"}, {"frequency_cm-1": 248, "symmetry": "B2u (∥ b)", "relative_intensity": 15, "raman_active": false, "kinetic_energy": "F 87%"}, {"frequency_cm-1": 251, "symmetry": "B3u (∥ a)", "relative_intensity": 42, "raman_active": false, "kinetic_energy": "F 65%, Sc 28%", "motion": "bends VF₆ groups"}, {"frequency_cm-1": 257, "symmetry": "B3g", "relative_intensity": null, "raman_active": true, "kinetic_energy": "F 44%, Sc 39%, V 17%"}, {"frequency_cm-1": 259, "symmetry": "Ag", "relative_intensity": null, "raman_active": true, "kinetic_energy": "F 58%, Sc 30%", "motion": "bends VF₆ groups"}, {"frequency_cm-1": 266, "symmetry": "B1u (∥ c)", "relative_intensity": 14, "raman_active": false, "kinetic_energy": "F 88%", "motion": "bends VF₆ groups"}, {"frequency_cm-1": 266, "symmetry": "Au", "relative_intensity": null, "raman_active": false, "kinetic_energy": "F 100%", "motion": "bends VF₆ groups"}, {"frequency_cm-1": 270, "symmetry": "Ag", "relative_intensity": null, "raman_active": true, "kinetic_energy": "F 87%", "motion": "bends VF₆ groups"}, {"frequency_cm-1": 280, "symmetry": "B2u (∥ b)", "relative_intensity": 10, "raman_active": false, "kinetic_energy": "F 79%, V 21%", "motion": "bends VF₆ groups"}, {"frequency_cm-1": 305, "symmetry": "B1g", "relative_intensity": null, "raman_active": true, "kinetic_energy": "F 92%", "motion": "bends VF₆ groups"}, {"frequency_cm-1": 306, "symmetry": "B3u (∥ a)", "relative_intensity": 0, "raman_active": false, "kinetic_energy": "F 100%", "motion": "bends VF₆ groups"}, {"frequency_cm-1": 314, "symmetry": "B3g", "relative_intensity": null, "raman_active": true, "kinetic_energy": "F 97%", "motion": "bends VF₆ groups"}, {"frequency_cm-1": 330, "symmetry": "B2u (∥ b)", "relative_intensity": 3, "raman_active": false, "kinetic_energy": "F 94%"}, {"frequency_cm-1": 347, "symmetry": "B1u (∥ c)", "relative_intensity": 0, "raman_active": false, "kinetic_energy": "F 61%, V 27%", "motion": "bends VF₆ groups"}, {"frequency_cm-1": 356, "symmetry": "Ag", "relative_intensity": null, "raman_active": true, "kinetic_energy": "F 53%, Sc 46%", "motion": "stretches Sc–F"}, {"frequency_cm-1": 393, "symmetry": "B1g", "relative_intensity": null, "raman_active": true, "kinetic_energy": "F 41%, Sc 37%, V 22%", "motion": "stretches Sc–F"}, {"frequency_cm-1": 395, "symmetry": "B3u (∥ a)", "relative_intensity": 14, "raman_active": false, "kinetic_energy": "Sc 39%, F 32%, V 29%", "motion": "stretches Sc–F"}, {"frequency_cm-1": 396, "symmetry": "B3g", "relative_intensity": null, "raman_active": true, "kinetic_energy": "Sc 45%, F 44%", "motion": "stretches Sc–F"}, {"frequency_cm-1": 428, "symmetry": "B1u (∥ c)", "relative_intensity": 15, "raman_active": false, "kinetic_energy": "F 71%, Sc 19%", "motion": "stretches Sc–F"}, {"frequency_cm-1": 478, "symmetry": "B2u (∥ b)", "relative_intensity": 40, "raman_active": false, "kinetic_energy": "F 94%", "motion": "stretches Sc–F"}, {"frequency_cm-1": 485, "symmetry": "B2g", "relative_intensity": null, "raman_active": true, "kinetic_energy": "F 100%", "motion": "stretches V–F antisymmetrically"}, {"frequency_cm-1": 489, "symmetry": "Au", "relative_intensity": null, "raman_active": false, "kinetic_energy": "F 100%", "motion": "stretches V–F antisymmetrically"}, {"frequency_cm-1": 501, "symmetry": "Ag", "relative_intensity": null, "raman_active": true, "kinetic_energy": "F 86%", "motion": "stretches V–F antisymmetrically"}, {"frequency_cm-1": 506, "symmetry": "B1u (∥ c)", "relative_intensity": 100, "raman_active": false, "kinetic_energy": "F 67%, V 33%", "motion": "stretches V–F antisymmetrically"}, {"frequency_cm-1": 513, "symmetry": "B3g", "relative_intensity": null, "raman_active": true, "kinetic_energy": "F 51%, V 43%", "motion": "stretches V–F antisymmetrically"}, {"frequency_cm-1": 529, "symmetry": "B3u (∥ a)", "relative_intensity": 90, "raman_active": false, "kinetic_energy": "F 65%, V 34%", "motion": "stretches V–F antisymmetrically"}, {"frequency_cm-1": 530, "symmetry": "B1g", "relative_intensity": null, "raman_active": true, "kinetic_energy": "F 60%, V 38%", "motion": "stretches V–F antisymmetrically"}, {"frequency_cm-1": 618, "symmetry": "B2u (∥ b)", "relative_intensity": 26, "raman_active": false, "kinetic_energy": "F 80%, V 17%", "motion": "stretches V–F"}, {"frequency_cm-1": 635, "symmetry": "B2u (∥ b)", "relative_intensity": 11, "raman_active": false, "kinetic_energy": "F 96%", "motion": "stretches V–F antisymmetrically"}, {"frequency_cm-1": 676, "symmetry": "Ag", "relative_intensity": null, "raman_active": true, "kinetic_energy": "F 94%", "motion": "stretches V–F"}, {"frequency_cm-1": 706, "symmetry": "B2u (∥ b)", "relative_intensity": 33, "raman_active": false, "kinetic_energy": "F 79%, V 20%", "motion": "stretches V–F"}, {"frequency_cm-1": 743, "symmetry": "Ag", "relative_intensity": null, "raman_active": true, "kinetic_energy": "F 63%, V 34%", "motion": "stretches V–F antisymmetrically"}]}}, "ground_state": {"method": "r²SCAN+U", "program": "dft", "energy_above_hull_meV_per_atom": 0, "magnetic_order": "antiferromagnetic"}, "notes_on_the_results": {"notes": ["The second strongest line, at 529 cm⁻¹, is 90% as strong as the strongest, so a small error could make them change places. No line or strength counts as a value, since the structure is unstable.", "The Born charges, as means over directions and each element's atoms, are 4.36 for Sc, 4.62 for V and −1.28 for F. A line's dipole needn't follow from the mean Born charges, since their principal values run from −2.83 to −0.55 for F.", "An imaginary frequency means that in r²SCAN+U the crystal would distort along that vibration. Moving the atoms along the vibration at 31i cm⁻¹ would lower the space group to C222_1.", "The remaining notes are on the crystal's structure and ground state.", "The crystal's relaxation began in space group P2_1/m with 18 atoms in the primitive cell, and ended within 0.03 Å of the higher symmetry of space group Cmcm."]}, "run_times": {"this_property": ["r²SCAN+U finite-difference Γ-point phonons with their ground state (36 atoms, 45 k-points, spin-polarised): 42 min on 16 vCPUs (AMD EPYC).", "r²SCAN+U single point with Berry-phase polarisation, 55 runs (36 atoms, 4×4×4 k-mesh, spin-polarised): 30 s to 2.1 min each on 16 vCPUs, summing to 56 min.", "HSE06 single point (36 atoms, 12 k-points, spin-polarised): 8.2 min on 16 vCPUs (AMD EPYC).", "HSE06 DFPT permittivity and Born charges with their ground state (36 atoms, 12 k-points, further k-points of its own for the field's response, spin-polarised): 31 min on 32 vCPUs (Intel Xeon).", "Together these used 45 vCPU-hours."]}}